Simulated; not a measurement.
{"material": "amorphous SiO₂/largely crystalline HfO₂ with an oxide layer of 50% Mg and 50% Sc, at 10.9×10¹⁴ cations/cm²", "family": "thinner and thicker dipole layers between amorphous silica and largely crystalline hafnia", "design": {"dopant": "Sc", "codopant": "Mg", "share": 50, "cations": 12}, "added_cations_1e14_per_cm2": {"Mg": 5.44, "Sc": 5.44}, "method": "Learned potentials made this structure. NEP89 quenched the two films, and PET-MAD relaxed them, and then, with every mass set to 25 u, melted the middle of the stack at 5000 K, held it at 3200 K for 4.5 ps, cooled it to 1400 K in 9 ps and then to 100 K, and relaxed it. r²SCAN at 500 eV (PAW, Γ point, dipole correction) then relaxed it for up to 12 steps, towards 0.12 eV/Å. Atoms tagged 0 stayed where the potentials put them, and those tagged 2 moved as one body. The undoped stacks' and crystalline oxides' values were calculated beforehand in the DFT code, with the same PAW files. A threshold shift is the vacuum step of a blank, which is the same stack with a layer of HfO₂, less this stack's. The blank's layer has as many cations as this one. What HSE06 adds to the blank is taken from a blank with eight. No cell was tested for whether bonds still join the silica to the hafnia.", "check_against_measurements": "At this dose the method failed its check. With La, Al and Y, mean shifts from the blank were 0.37 V off, where predicting no shift gives 0.29, though the three came out in the measured order. From the stack with no layer, which wasn't the check's zero, they were 0.20 V off. The measured values were interpolated or scaled from other doses, and the other elements and quantities are unchecked at this one. Measured with Mg alone, in other stacks: −0.2 V (Ritzenthaler et al., ICICDT 2015) and −0.5 V (Sato et al., VLSI Symposium 2008), both at unknown doses. Measured with Sc alone, in other stacks: −0.05 V for a whole film of its oxide, with fixed charge taken out (Adachi et al., ECS Transactions 11(4), 157, 2007).", "limits": "There is no silicon channel, gate metal or fixed charge, and the layer was put at the interface by hand. The potentials have no explicit long-range electrostatics. PET-MAD's energies favour large dipoles more than r²SCAN's do, so it probably exaggerates differences between layers. The slab's free faces can set its gap. The melt's height is fixed by an assumed volume for each oxide, which the added thickness mostly repeats.", "note": "This is one small glass. Its step scatters from glass to glass by 0.6 to 1.2 V, depending on the layer, so only the mean of many is a prediction. A state's shares are as the DFT code divides it among the atoms, and another division would give other shares.", "zero_of_the_shifts": "The blank only adds HfO₂ to HfO₂, which should shift nothing, yet its vacuum step lies 0.41 ± 0.05 V from that of the stack with no layer, for an unknown cause. So the zero of these shifts is unsure by about that much, and those from the blank were mostly more negative than the measured ones.", "threshold_shift_of_all_cells_V": {"mean": -0.558, "standard_error": 0.078, "cells": 127, "mean_from_the_stack_with_no_layer": -0.146}, "r2SCAN": {"vacuum_step_hafnia_less_silica_eV": -0.842, "slab_gap_eV": 4.105, "highest_filled_state_shares": {"O": 0.94, "Si": 0.01, "Hf": 0.01, "Sc": 0.02, "Mg": 0.02}, "lowest_empty_state_shares": {"O": 0.43, "Si": 0.0, "Hf": 0.56, "Sc": 0.0, "Mg": 0.0}, "threshold_shift_V": -0.595, "largest_force_left_eV_per_angstrom": 0.096, "dopants": {"Mg": {"effective_coordination_number": 4.22, "oxygen_bond_angstrom": 2.039, "share_of_its_oxygens_on_Si": 0.6, "share_of_its_oxygens_on_Hf": 0.4}, "Sc": {"effective_coordination_number": 5.07, "oxygen_bond_angstrom": 2.097, "share_of_its_oxygens_on_Si": 0.74, "share_of_its_oxygens_on_Hf": 0.19}}, "Si_O_Si_bridges": 36, "oxygens_on_one_Si": 24, "O_O_bonds": 0}, "structure_from_the_learned_potentials": {"cell_angstrom": [10.5, 10.5, 29.0], "elements": "O O O O Si O Si O O O O O Si O O Si Si Si O Si Si O O O Si O Si O O Si O O O Si O O O O O Si Si O O Si O O O O O Si Si O O O O O O Si Si O Si O O O Si Si O O Si O O Si O Hf Hf O O O O O O O O O O O O Hf O O Hf Hf O O O Hf Hf O O Hf O Hf Hf O Hf Hf Hf Hf O O Hf O Hf O O O O O O O O O O Hf O O O O Hf Hf Hf Hf O O O O Hf O Hf O O Hf O O O O O O O Sc Sc O Mg Mg Sc O O O Sc Mg O Mg Mg Mg Sc O O O O O Sc", "tags": "010011110010000101000110111100010010000011101100100010111111000110101101212112222211122112221222111211121121112222121111211121222112122222212111111111111111111111111111111", "positions_angstrom": [[7.958, 3.794, 7.614], [6.502, 8.65, 9.892], [5.118, 6.359, 5.314], [9.864, 5.05, 6.064], [3.06, 9.184, 9.664], [0.486, 2.921, 9.446], [4.407, 3.465, 10.335], [8.551, 9.252, 11.353], [9.252, 0.925, 7.766], [0.346, 1.408, 5.633], [7.942, 4.207, 11.888], [6.62, 9.999, 7.628], [1.799, 3.466, 8.577], [5.679, 4.941, 7.403], [5.818, 0.955, 5.455], [1.478, 6.946, 10.921], [1.825, 1.175, 6.31], [7.85, 9.656, 9.893], [1.164, 7.209, 6.521], [4.845, 2.131, 6.006], [5.746, 4.946, 5.77], [5.952, 3.641, 9.688], [0.079, 10.141, 12.921], [1.703, 10.051, 6.316], [3.75, 0.734, 11.8], [0.52, 8.918, 17.605], [0.605, 8.506, 16.016], [8.538, 1.127, 12.511], [5.318, 7.782, 7.644], [0.31, 5.913, 7.095], [3.46, 8.271, 5.969], [4.426, 1.902, 10.84], [8.858, 8.914, 8.795], [5.643, 9.071, 8.577], [3.008, 7.65, 10.406], [2.117, 8.838, 8.395], [7.311, 4.863, 5.306], [4.976, 3.59, 5.254], [1.847, 2.175, 7.598], [2.095, 8.552, 6.796], [9.547, 7.531, 9.418], [5.445, 0.836, 15.087], [7.363, 0.656, 9.987], [9.296, 1.217, 6.136], [1.856, 9.35, 15.374], [3.239, 3.68, 9.23], [4.357, 10.012, 8.895], [9.771, 6.56, 8.121], [8.681, 6.547, 10.41], [6.4, 3.652, 8.087], [5.002, 7.804, 6.044], [8.697, 2.614, 5.56], [0.987, 5.496, 10.421], [8.28, 0.032, 5.587], [10.116, 0.602, 10.324], [2.854, 1.519, 12.893], [7.894, 6.409, 13.525], [9.703, 1.768, 9.246], [9.559, 0.067, 11.785], [7.012, 9.379, 14.028], [6.719, 10.214, 5.991], [3.318, 1.574, 5.732], [5.481, 2.404, 7.516], [4.924, 10.408, 12.571], [3.548, 4.77, 15.421], [8.514, 4.124, 6.118], [2.816, 10.236, 10.877], [6.064, 8.851, 5.366], [8.454, 4.923, 13.246], [10.049, 5.006, 12.838], [1.253, 4.799, 7.828], [5.514, 10.051, 14.095], [6.27, 2.514, 21.922], [7.325, 9.974, 19.898], [7.734, 2.512, 23.315], [10.332, 7.803, 20.124], [9.941, 4.332, 20.041], [1.017, 6.015, 21.925], [1.017, 9.519, 21.922], [1.02, 2.518, 21.932], [8.992, 9.528, 21.724], [3.781, 7.768, 23.681], [5.472, 0.327, 20.105], [1.107, 2.735, 18.381], [1.892, 5.575, 18.964], [6.587, 4.26, 23.744], [3.744, 9.529, 21.726], [5.691, 4.136, 18.385], [8.689, 2.844, 9.929], [3.779, 4.266, 23.692], [5.157, 7.763, 22.216], [7.739, 6.011, 23.314], [4.928, 2.28, 17.893], [1.342, 7.767, 23.734], [8.995, 2.515, 21.733], [5.151, 0.765, 22.214], [8.331, 5.146, 16.61], [9.678, 8.795, 15.352], [8.134, 4.014, 14.596], [10.401, 0.768, 22.217], [2.579, 8.182, 19.738], [2.895, 1.988, 17.626], [4.127, 9.471, 19.283], [6.592, 7.762, 23.74], [3.552, 6.224, 19.658], [6.201, 7.479, 18.045], [7.739, 9.516, 23.311], [6.402, 2.628, 14.873], [0.007, 0.635, 20.036], [2.632, 0.22, 18.742], [2.489, 6.015, 23.311], [6.266, 9.514, 21.926], [2.488, 2.516, 23.32], [9.027, 4.266, 23.688], [4.796, 4.446, 20.126], [1.335, 0.765, 23.743], [7.085, 6.794, 16.35], [9.769, 6.06, 17.814], [5.594, 7.094, 12.517], [7.358, 5.411, 18.666], [9.026, 0.764, 23.689], [7.737, 7.94, 19.453], [2.59, 1.477, 15.883], [9.013, 6.296, 19.644], [6.584, 0.765, 23.74], [7.862, 1.408, 15.759], [3.777, 0.768, 23.688], [1.338, 4.269, 23.746], [10.404, 7.768, 22.212], [9.693, 2.424, 19.357], [0.965, 9.364, 19.41], [10.403, 4.264, 22.22], [8.004, 1.185, 19.052], [8.994, 6.017, 21.728], [9.031, 7.769, 23.682], [3.746, 6.012, 21.728], [2.488, 9.519, 23.31], [3.744, 2.52, 21.734], [5.151, 4.261, 22.219], [10.403, 1.226, 15.008], [6.268, 6.01, 21.929], [0.808, 4.632, 17.601], [5.135, 7.74, 20.041], [4.19, 6.256, 15.32], [2.522, 4.577, 14.143], [0.382, 7.981, 10.283], [2.757, 4.222, 16.772], [6.017, 2.619, 12.954], [1.891, 6.81, 12.491], [7.244, 2.243, 11.367], [0.944, 5.76, 14.141], [4.125, 4.455, 11.568], [9.481, 2.692, 15.693], [7.393, 7.385, 11.76], [9.664, 4.62, 10.708], [4.331, 8.375, 17.598], [10.359, 4.656, 15.698], [1.261, 6.994, 15.785], [8.911, 10.423, 14.529], [3.902, 6.422, 12.012], [4.679, 8.802, 14.693], [6.678, 0.982, 17.359], [3.894, 3.248, 13.178], [3.331, 8.025, 15.857], [6.078, 7.295, 14.398], [6.47, 9.611, 18.101], [4.667, 3.671, 15.002], [9.292, 3.4, 17.594], [4.79, 5.859, 18.017], [6.78, 3.817, 16.675], [1.589, 0.572, 14.374]]}, "structure_after_r2SCAN": {"cell_angstrom": [10.5, 10.5, 29.0], "elements": "O O O O Si O Si O O O O O Si O O Si Si Si O Si Si O O O Si O Si O O Si O O O Si O O O O O Si Si O O Si O O O O O Si Si O O O O O O Si Si O Si O O O Si Si O O Si O O Si O Hf Hf O O O O O O O O O O O O Hf O O Hf Hf O O O Hf Hf O O Hf O Hf Hf O Hf Hf Hf Hf O O Hf O Hf O O O O O O O O O O Hf O O O O Hf Hf Hf Hf O O O O Hf O Hf O O Hf O O O O O O O Sc Sc O Mg Mg Sc O O O Sc Mg O Mg Mg Mg Sc O O O O O Sc", "tags": "010011110010000101000110111100010010000011101100100010111111000110101101212112222211122112221222111211121121112222121111211121222112122222212111111111111111111111111111111", "positions_angstrom": [[7.958, 3.794, 7.614], [6.513, 8.661, 9.884], [5.118, 6.359, 5.314], [9.864, 5.05, 6.064], [3.066, 9.187, 9.646], [0.513, 2.915, 9.456], [4.4, 3.487, 10.277], [8.571, 9.281, 11.329], [9.252, 0.925, 7.766], [0.346, 1.408, 5.633], [7.951, 4.265, 11.753], [6.62, 9.999, 7.628], [1.799, 3.466, 8.577], [5.679, 4.941, 7.403], [5.818, 0.955, 5.455], [1.513, 6.976, 10.863], [1.825, 1.175, 6.31], [7.855, 9.671, 9.878], [1.164, 7.209, 6.521], [4.845, 2.131, 6.006], [5.746, 4.946, 5.77], [5.962, 3.65, 9.678], [0.108, 10.173, 12.866], [1.703, 10.051, 6.316], [3.732, 0.762, 11.693], [0.575, 9.097, 17.402], [0.634, 8.572, 15.855], [8.57, 1.168, 12.458], [5.318, 7.782, 7.644], [0.31, 5.913, 7.095], [3.46, 8.271, 5.969], [4.364, 1.915, 10.706], [8.858, 8.914, 8.795], [5.643, 9.071, 8.577], [3.045, 7.656, 10.359], [2.117, 8.838, 8.395], [7.311, 4.863, 5.306], [4.976, 3.59, 5.254], [1.847, 2.175, 7.598], [2.095, 8.552, 6.796], [9.566, 7.55, 9.405], [5.439, 0.92, 14.91], [7.367, 0.668, 9.956], [9.296, 1.217, 6.136], [1.868, 9.396, 15.16], [3.262, 3.734, 9.15], [4.357, 10.012, 8.895], [9.771, 6.56, 8.121], [8.708, 6.574, 10.391], [6.4, 3.652, 8.087], [5.002, 7.804, 6.044], [8.697, 2.614, 5.56], [1.03, 5.528, 10.365], [8.28, 0.032, 5.587], [10.14, 0.601, 10.284], [2.844, 1.556, 12.78], [7.931, 6.428, 13.454], [9.722, 1.766, 9.226], [9.577, 0.089, 11.744], [7.016, 9.448, 13.902], [6.719, 10.214, 5.991], [3.318, 1.574, 5.732], [5.481, 2.404, 7.516], [4.949, 10.468, 12.412], [3.56, 4.866, 15.236], [8.514, 4.124, 6.118], [2.768, 10.245, 10.831], [6.064, 8.851, 5.366], [8.481, 4.954, 13.111], [10.073, 5.042, 12.699], [1.253, 4.799, 7.828], [5.521, 10.124, 13.942], [6.343, 2.753, 21.652], [7.388, 10.146, 19.676], [7.807, 2.751, 23.044], [10.395, 8.023, 19.866], [10.049, 4.571, 19.75], [1.089, 6.254, 21.655], [1.09, 9.758, 21.651], [1.092, 2.756, 21.661], [9.065, 9.766, 21.454], [3.854, 8.007, 23.41], [5.543, 0.563, 19.851], [1.116, 2.907, 18.144], [1.95, 5.798, 18.721], [6.66, 4.499, 23.474], [3.817, 9.768, 21.455], [5.73, 4.337, 18.16], [8.71, 2.854, 9.868], [3.852, 4.505, 23.421], [5.23, 8.002, 21.945], [7.812, 6.25, 23.043], [4.962, 2.469, 17.662], [1.415, 8.006, 23.463], [9.068, 2.754, 21.462], [5.224, 1.004, 21.944], [8.357, 5.298, 16.37], [9.689, 8.797, 15.204], [8.187, 4.002, 14.417], [10.474, 1.006, 21.946], [2.662, 8.404, 19.5], [2.918, 2.186, 17.406], [4.22, 9.694, 19.008], [6.665, 8.001, 23.47], [3.603, 6.465, 19.396], [6.241, 7.655, 17.82], [7.812, 9.755, 23.04], [6.403, 2.712, 14.729], [0.083, 0.853, 19.786], [2.701, 0.425, 18.518], [2.562, 6.254, 23.04], [6.339, 9.753, 21.655], [2.56, 2.755, 23.049], [9.1, 4.505, 23.417], [4.842, 4.676, 19.88], [1.408, 1.003, 23.473], [7.104, 6.953, 16.136], [9.787, 6.257, 17.548], [5.626, 7.09, 12.396], [7.389, 5.609, 18.448], [9.099, 1.003, 23.419], [7.816, 8.155, 19.159], [2.611, 1.591, 15.695], [9.073, 6.524, 19.38], [6.657, 1.004, 23.469], [7.847, 1.503, 15.637], [3.85, 1.006, 23.417], [1.411, 4.507, 23.475], [10.477, 8.006, 21.942], [9.737, 2.626, 19.137], [1.056, 9.586, 19.182], [10.476, 4.503, 21.949], [8.068, 1.332, 18.842], [9.067, 6.256, 21.458], [9.104, 8.007, 23.411], [3.819, 6.251, 21.458], [2.561, 9.758, 23.039], [3.817, 2.758, 21.463], [5.224, 4.5, 21.949], [10.39, 1.243, 14.973], [6.341, 6.249, 21.658], [0.822, 4.83, 17.432], [5.216, 7.954, 19.787], [4.202, 6.344, 15.071], [2.524, 4.642, 13.976], [0.405, 8.009, 10.249], [2.77, 4.359, 16.593], [6.006, 2.685, 12.814], [1.9, 6.89, 12.435], [7.271, 2.272, 11.298], [0.941, 5.83, 14.018], [4.105, 4.468, 11.505], [9.488, 2.769, 15.557], [7.414, 7.402, 11.689], [9.698, 4.643, 10.617], [4.355, 8.506, 17.36], [10.378, 4.767, 15.509], [1.315, 7.057, 15.685], [8.898, 10.473, 14.469], [3.902, 6.414, 12.027], [4.67, 8.875, 14.501], [6.657, 1.163, 17.234], [3.862, 3.256, 13.092], [3.34, 8.1, 15.665], [6.073, 7.374, 14.268], [6.422, 9.791, 17.902], [4.666, 3.749, 14.857], [9.254, 3.583, 17.406], [4.818, 6.035, 17.755], [6.782, 4.013, 16.438], [1.571, 0.641, 14.246]]}, "run_times": ["melt and quench of 2 cells with the learned potential PET-MAD, 64 runs (171 atoms): 2,186 to 6,576 s each on 4 vCPUs (AMD EPYC, Intel Xeon).", "r²SCAN relaxation, 127 runs (171 atoms): 106 to 808 s each on 16 vCPUs (AMD EPYC, Intel Xeon).", "HSE06 single point, 4 runs (171 atoms): 643 to 748 s each on 16 vCPUs (AMD EPYC)."]}